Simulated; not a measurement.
{"formula": "Y6OsI10", "space_group": "P-1", "property": "relaxed structure and formation energy", "method": {"name": "r²SCAN+rVV10", "program": "our DFT code", "known_error": "On compounds with a large volume per atom in our tests, it missed measured formation enthalpies by 0.06 eV per atom and volumes by 1.7% on average. Its competing phases and elements may have used one too. Put on one zero, their energies agreed within 0.13 meV per atom in nine of ten, but about one magnetic run in fifty ended in another state."}, "notes": ["A learned potential took the relaxation's first steps, and DFT finished it. No distortion of lower symmetry was looked for, except any that an order of spins or orbitals brings, so the crystal may be unstable against one.", "The values with spin–orbit coupling rest on a further run, with no atom moved. All the others leave it out. In our tests on six compounds, our DFT code and VASP differed by 0.01 eV per atom on average in the coupling's effect on the formation energy.", "The hull is built from a list of measured and predicted phases of these elements, in the same method. Most of those were relaxed by a learned potential and then loosely by DFT, which in a few left the potential's cell as it was.", "In our tests the cohesive energies of 22 transition metals missed by 0.4 eV per atom on average, and a compound carries its elements' errors in proportion.", "A label such as Y1 counts that element's sites, in the structure's order.", "Our list of phases has no other structure of this formula, so none was compared."], "caution": "Some of these results are doubtful; see the notes after them.", "structure": {"cell": {"a": 7.632, "b": 9.481, "c": 9.676, "alpha": 107.84, "beta": 97.28, "gamma": 105.02}, "sites": [["Y", "2i", 0.0283, 0.7259, 0.9195], ["Y", "2i", 0.1154, 0.0409, 0.7504], ["Y", "2i", 0.3637, 0.1328, 0.1723], ["Os", "1a", 0, 0, 0], ["I", "2i", 0.0882, 0.3719, 0.8185], ["I", "2i", 0.2034, 0.7301, 0.6438], ["I", "2i", 0.2723, 0.0919, 0.4676], ["I", "2i", 0.3593, 0.4622, 0.2773], ["I", "2i", 0.4479, 0.8105, 0.0917]], "relaxed_in": "r²SCAN+rVV10", "before_relaxation": {"source": "a calculated one from the Materials Project", "space_group": "P-1", "cell": {"a": 7.728, "b": 9.655, "c": 9.694, "alpha": 107.22, "beta": 96.73, "gamma": 105}, "sites": [["Y", "2i", 0.0331, 0.7181, 0.9177], ["Y", "2i", 0.1136, 0.0412, 0.7618], ["Y", "2i", 0.3548, 0.1267, 0.1697], ["Os", "1a", 0, 0, 0], ["I", "2i", 0.0859, 0.3712, 0.8171], ["I", "2i", 0.2155, 0.7391, 0.65], ["I", "2i", 0.2601, 0.0869, 0.4619], ["I", "2i", 0.3509, 0.453, 0.2734], ["I", "2i", 0.4554, 0.8137, 0.0928]]}}, "values": {"formation_energy_eV_per_atom": -1.393, "energy_above_hull_meV_per_atom": 0, "cohesive_energy_eV_per_atom": 4.29, "band_gap_eV": 0.28, "gap_is_direct": false, "least_direct_gap_eV": 0.33, "density_g_per_cm3": 5.27, "volume_Å3_per_atom": 36.9, "magnetic_order": "none", "formation_energy_with_spin_orbit_eV_per_atom": -1.378, "band_gap_with_spin_orbit_eV": 0.26, "least_direct_gap_with_spin_orbit_eV": 0.32, "dimensions_of_bonding": 3, "is_polar": false, "nearest_neighbours_Å": {"Y–Os": 2.55, "Y–I": 2.99}, "neighbours": {"Y1": "1 Os at 2.55 Å, 5 I at 3.05 to 3.37 Å and 4 Y at 3.70 to 3.86 Å", "Y2": "1 Os at 2.77 Å and 5 I at 3.07 to 3.24 Å", "Y3": "1 Os at 2.79 Å, 5 I at 2.99 to 3.26 Å and 1 Y at 3.70 Å", "Os": "6 Y (2 at 2.55, 2 at 2.77 and 2 at 2.79 Å) [octahedron]", "I1, I2 and I3": "3 Y at 3.07 to 3.37 Å", "I4": "2 Y at 2.99 and 3.05 Å (76° apart)", "I5": "4 Y at 3.17 to 3.22 Å"}, "lowest_mixture_of_other_formulas": [{"formula": "Y7OsI12", "space_group": "R-3", "share_of_atoms": 0.929, "formation_energy_eV_per_atom": -1.413, "structure_is_by_analogy": true}, {"formula": "Y4OsI5", "space_group": "P4_2/nnm", "share_of_atoms": 0.062, "formation_energy_eV_per_atom": -1.257, "structure_is_by_analogy": true}, {"formula": "YOs2", "space_group": "P6_3/mmc", "share_of_atoms": 0.009, "formation_energy_eV_per_atom": -0.308, "structure_is_from": "the Materials Project"}], "energy_above_that_mixture_meV_per_atom": 0}, "notes_on_the_results": {"notes": ["With a gap as narrow as this crystal's, r²SCAN+rVV10 can put the wrong valley lowest, as it does in Ge.", "Through its 5 I, Y1 shares edges with 2 Y, and corners with 6 Y (Y–I–Y 75 to 174°). Through its 5 I, Y2 shares edges with 2 Y, and corners with 7 Y (Y–I–Y 75 to 174°). Through its 5 I, Y3 shares edges with 3 Y, and corners with 5 Y (Y–I–Y 75 to 172°). That count leaves out Os.", "The formation energy is relative to hcp Y (ferromagnetic in r²SCAN+rVV10, unlike the real metal; the moments lower that metal by about 40 meV per Y atom), hcp Os and solid I₂.", "No moments survive from a start with parallel spins.", "The band gap is indirect, from the zone-boundary point k = (0.5, −0.5, 0) to a point near k = (0.11, 0.33, −0.04). The least direct gap lies at a point near k = (−0.2, 0.14, 0.01). Here k is in the reciprocal axes of the conventional cell.", "Spin–orbit coupling changes the gap by at most a third, and on average narrows the direct gaps by under a third of the least one, so the bands are taken not to be inverted by it.", "In r²SCAN+rVV10, a gap as narrow as this crystal's is often half the real one, or less."]}, "run_times": {"relaxation_and_ground_state": ["The learned potential PET-MAD, first guess at the structure, which DFT may not use (17 atoms): 10 s on 4 vCPUs (Intel Xeon).", "Our DFT code, r²SCAN+rVV10 single point, 5 runs (17 atoms): from 11 s (36 k-points) to 34 s (96 k-points) on 16 vCPUs (AMD EPYC), summing to 1.9 min.", "Our DFT code, r²SCAN+rVV10 relaxation, 2 runs (17 atoms): 29 s (36 k-points, 6 steps) and 30 s (80 k-points, 2 steps) on 16 vCPUs (AMD EPYC).", "Our DFT code, r²SCAN+rVV10 single point with band energies, 3 runs (17 atoms, 36 k-points): from 18 s (bands at 15 k-points) to 42 s (bands at 150 k-points) on 16 vCPUs (AMD EPYC), summing to 79 s.", "Our DFT code, r²SCAN+rVV10+SOC single point with band energies, 2 runs (17 atoms, 36 k-points): 61 s (bands at 15 k-points) and 61 s (with a search for the band edges over many further k-points) on 16 vCPUs (AMD EPYC).", "Together these used 1.7 vCPU-hours."]}}